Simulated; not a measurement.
{"material": "amorphous SiO₂/largely crystalline HfO₂ with an oxide layer of 75% Dy and 25% Na", "family": "dipole layers between amorphous silica and largely crystalline hafnia", "design": {"dopant": "Na", "codopant": "Dy", "share": 75}, "added_cations_1e14_per_cm2": {"Dy": 5.44, "Na": 1.81}, "method": "Learned potentials made this structure. NEP89 quenched the two films, and PET-MAD relaxed them, and then, with every mass set to 25 u, melted the middle of the stack at 5000 K, held it at 3200 K for 4.5 ps, cooled it to 1400 K in 9 ps and then to 100 K, and relaxed it. r²SCAN in our DFT code at 500 eV (PAW, Γ point, dipole correction) then relaxed it for up to 12 steps, towards 0.12 eV/Å. Atoms tagged 0 stayed where the potentials put them, and those tagged 2 moved as one body. The undoped stacks' and crystalline oxides' values were calculated beforehand in our DFT code, with the same PAW files. A threshold shift is the vacuum step of a blank, which is the same stack with a layer of HfO₂, less this stack's. The learned potential is poor for open 4f shells, so it melted Y in place of Dy, and only the DFT relaxation tells the two apart. There Dy is trivalent, with its 4f electrons held in the core, so their levels are left out of the gap.", "check_against_measurements": "This method missed its check: for six elements, differences between mean shifts were 0.32 V off, where 0.25 was allowed and predicting no change gives 0.44. That supports a large change's direction, and not its size. The other quantities are unchecked. Measured with Dy alone, in other stacks: about −0.25 V from a 1 nm cap, of which an unknown share reached the interface (Van Elshocht et al., Journal of Vacuum Science and Technology B 27, 209, 2009). No measured shift was compared for Na.", "limits": "There is no silicon channel, gate metal or fixed charge, and the layer was put at the interface by hand. The potentials have no explicit long-range electrostatics. PET-MAD's energies favour large dipoles more than r²SCAN's do, so it probably exaggerates differences between layers. The slab's free faces can set its gap. The melt's height is fixed by an assumed volume for each oxide, which the added thickness mostly repeats.", "note": "This is one small glass. Its step scatters from glass to glass by 0.6 to 1.2 V, depending on the layer, so only the mean of many is a prediction. A state's shares are as our DFT code divides it among the atoms, and another division would give other shares.", "caution": "Some of these results are doubtful; see the notes after them.", "zero_of_the_shifts": "The blank only adds HfO₂ to HfO₂, which should shift nothing, yet its vacuum step lies 0.26 ± 0.05 V from that of the stack with no layer, for an unknown cause. So the zero of these shifts is unsure by about that much, and those from the blank were mostly more negative than the measured ones.", "threshold_shift_of_all_cells_V": {"mean": -0.84, "standard_error": 0.089, "cells": 127, "mean_from_the_stack_with_no_layer": -0.579}, "r2SCAN": {"vacuum_step_hafnia_less_silica_eV": 0.246, "slab_gap_eV": 3.403, "highest_filled_state_shares": {"Si": 0.0, "O": 0.95, "Hf": 0.05, "Na": 0.0, "Dy": 0.0}, "lowest_empty_state_shares": {"Si": 0.42, "O": 0.55, "Hf": 0.0, "Na": 0.0, "Dy": 0.02}, "threshold_shift_V": -1.863, "largest_force_left_eV_per_angstrom": 0.072, "dopants": {"Dy": {"effective_coordination_number": 5.13, "oxygen_bond_angstrom": 2.245, "share_of_its_oxygens_on_Si": 0.44, "share_of_its_oxygens_on_Hf": 0.72}, "Na": {"effective_coordination_number": 4.92, "oxygen_bond_angstrom": 2.525, "share_of_its_oxygens_on_Si": 0.1, "share_of_its_oxygens_on_Hf": 0.9}}, "Si_O_Si_bridges": 42, "oxygens_on_one_Si": 11, "O_O_bonds": 0}, "structure_from_the_learned_potentials": {"cell_angstrom": [10.5, 10.5, 29.0], "elements": "Si O Si O O O O O O Si O O O O Si Si O Si O Si O O O O Si O Si Si O O Si O O Si Si Si O O O Si O Si O O O Si Si Si Si O O O O O O O O O O O Si Si O O Si O O Si O O O O Hf O O O O O O O O O O O Hf Hf Hf O Hf O O O O O Hf Hf O O Hf O Hf O O O Hf O O O O Hf Hf O O Hf O O O O Hf Hf O O Hf Hf O O Hf O O Hf O O O Hf Hf O O O Hf O Hf O Hf O Na Dy O O O O Dy Dy Na Dy Dy O O Dy O O O O", "tags": "111010101100101011100001100001100000100110101101111001101110001000011100111121222112111212221112212122221211222122212111211211122111122112212222111111111111111111", "positions_angstrom": [[4.844, 9.009, 14.559], [9.931, 1.232, 10.06], [4.272, 9.578, 11.704], [9.895, 1.526, 6.211], [3.206, 2.902, 12.625], [2.95, 8.216, 5.489], [5.896, 9.56, 11.741], [3.954, 6.67, 8.914], [2.655, 1.136, 15.154], [1.198, 0.663, 14.599], [7.539, 0.433, 5.443], [5.524, 9.154, 5.414], [1.352, 7.385, 11.914], [8.316, 4.594, 7.855], [6.894, 8.808, 10.714], [4.426, 3.384, 8.737], [1.316, 0.938, 12.96], [7.265, 4.352, 9.052], [1.781, 2.074, 10.617], [0.412, 2.685, 6.754], [1.203, 8.597, 7.4], [1.874, 0.763, 8.379], [1.94, 2.366, 6.338], [7.348, 5.483, 10.204], [8.242, 6.136, 11.414], [10.326, 4.081, 6.189], [7.068, 9.426, 5.884], [8.041, 10.284, 8.484], [0.317, 2.795, 8.383], [6.038, 8.047, 9.582], [2.428, 1.579, 12.013], [9.375, 7.399, 7.435], [2.1, 6.208, 6.984], [9.219, 7.242, 5.817], [4.06, 9.236, 6.144], [2.875, 1.327, 7.189], [0.944, 9.6, 14.922], [3.12, 4.274, 8.409], [8.546, 5.795, 5.492], [9.04, 2.426, 10.658], [5.351, 10.493, 14.862], [1.636, 7.568, 6.211], [7.816, 7.728, 11.47], [5.764, 4.244, 8.384], [7.802, 2.989, 9.855], [4.732, 3.356, 11.869], [8.265, 1.59, 6.32], [4.498, 8.15, 9.101], [0.608, 6.864, 10.622], [4.54, 2.979, 10.293], [7.709, 10.038, 10.03], [0.289, 7.352, 5.284], [3.415, 0.221, 6.145], [9.806, 5.954, 11.059], [3.734, 8.874, 10.352], [9.588, 9.929, 8.148], [9.479, 3.007, 12.003], [4.643, 4.951, 12.115], [0.048, 1.632, 15.127], [7.849, 1.303, 7.898], [10.303, 8.498, 8.198], [2.657, 5.803, 8.458], [1.501, 5.974, 9.582], [7.112, 9.356, 7.516], [8.732, 4.411, 6.311], [4.313, 8.902, 7.695], [8.168, 8.371, 5.283], [0.895, 1.635, 9.356], [3.619, 0.527, 11.748], [0.002, 8.103, 9.74], [4.19, 2.051, 7.834], [7.878, 3.098, 5.818], [3.714, 0.325, 16.605], [0.77, 0.532, 20.109], [0.254, 8.724, 19.193], [9.487, 9.925, 17.195], [0.701, 4.346, 23.716], [5.47, 10.006, 17.921], [4.203, 4.346, 23.716], [0.702, 9.595, 23.717], [9.454, 1.937, 21.707], [4.459, 0.237, 20.102], [0.545, 6.044, 20.093], [7.702, 9.594, 23.716], [5.657, 8.902, 19.647], [2.993, 4.325, 14.336], [5.902, 5.312, 19.226], [4.204, 9.595, 23.716], [2.402, 6.519, 19.547], [5.953, 9.912, 21.897], [5.951, 1.939, 21.707], [9.454, 9.912, 21.896], [4.905, 5.059, 17.449], [0.609, 7.146, 15.53], [3.648, 3.422, 17.856], [2.452, 8.444, 23.287], [4.199, 7.155, 23.654], [4.203, 5.744, 20.115], [9.454, 3.195, 23.289], [9.751, 6.895, 17.636], [4.203, 5.78, 22.186], [7.705, 4.346, 23.717], [7.705, 7.153, 23.657], [4.204, 1.905, 23.663], [9.296, 7.192, 19.531], [2.452, 4.664, 21.898], [2.135, 9.784, 17.541], [3.589, 8.392, 19.553], [9.454, 4.659, 21.894], [5.953, 3.195, 23.29], [9.454, 8.444, 23.288], [5.8, 7.269, 18.411], [0.703, 7.153, 23.661], [4.204, 0.533, 22.191], [2.447, 7.19, 21.703], [5.44, 3.272, 19.13], [0.704, 1.904, 23.662], [3.013, 1.468, 18.341], [9.187, 2.113, 16.535], [0.5, 8.568, 16.996], [2.455, 1.942, 21.708], [2.593, 3.913, 16.195], [9.454, 0.004, 19.165], [2.453, 3.197, 23.291], [2.205, 7.012, 17.614], [1.072, 4.769, 14.119], [2.523, 10.253, 19.466], [5.954, 4.662, 21.898], [5.954, 7.188, 21.705], [6.112, 1.416, 18.678], [7.33, 1.637, 17.182], [8.089, 2.621, 14.758], [2.202, 4.548, 18.706], [7.704, 0.53, 22.189], [0.702, 5.782, 22.187], [7.902, 8.683, 19.434], [7.55, 0.658, 19.895], [7.703, 1.903, 23.659], [0.704, 0.532, 22.19], [7.922, 5.515, 12.884], [7.705, 5.779, 22.187], [9.456, 7.188, 21.705], [5.953, 8.445, 23.287], [2.454, 9.916, 21.899], [0.68, 2.961, 19.862], [1.866, 7.724, 13.944], [5.846, 7.77, 14.883], [5.073, 4.097, 14.716], [5.87, 2.521, 12.572], [7.754, 5.771, 19.953], [9.499, 4.014, 13.944], [4.261, 7.016, 16.76], [7.493, 8.731, 16.947], [5.783, 5.786, 13.707], [0.792, 5.312, 16.734], [4.825, 2.011, 16.744], [3.966, 8.798, 13.124], [6.066, 2.141, 14.791], [3.626, 8.861, 15.641], [3.506, 6.252, 14.589], [9.649, 4.026, 16.306], [9.821, 1.821, 18.39]]}, "structure_after_r2SCAN": {"cell_angstrom": [10.5, 10.5, 29.0], "elements": "Si O Si O O O O O O Si O O O O Si Si O Si O Si O O O O Si O Si Si O O Si O O Si Si Si O O O Si O Si O O O Si Si Si Si O O O O O O O O O O O Si Si O O Si O O Si O O O O Hf O O O O O O O O O O O Hf Hf Hf O Hf O O O O O Hf Hf O O Hf O Hf O O O Hf O O O O Hf Hf O O Hf O O O O Hf Hf O O Hf Hf O O Hf O O Hf O O O Hf Hf O O O Hf O Hf O Hf O Na Dy O O O O Dy Dy Na Dy Dy O O Dy O O O O", "tags": "111010101100101011100001100001100000100110101101111001101110001000011100111121222112111212221112212122221211222122212111211211122111122112212222111111111111111111", "positions_angstrom": [[4.669, 9.112, 14.535], [9.928, 1.226, 10.048], [4.226, 9.642, 11.668], [9.895, 1.526, 6.211], [3.132, 2.996, 12.585], [2.95, 8.216, 5.489], [5.85, 9.619, 11.701], [3.954, 6.67, 8.914], [2.466, 1.287, 15.047], [1.021, 0.794, 14.477], [7.539, 0.433, 5.443], [5.524, 9.154, 5.414], [1.343, 7.39, 11.881], [8.316, 4.594, 7.855], [6.863, 8.836, 10.717], [4.426, 3.384, 8.737], [1.227, 0.996, 12.839], [7.26, 4.358, 9.055], [1.779, 2.151, 10.565], [0.412, 2.685, 6.754], [1.203, 8.597, 7.4], [1.874, 0.763, 8.379], [1.94, 2.366, 6.338], [7.333, 5.502, 10.183], [8.19, 6.156, 11.421], [10.326, 4.081, 6.189], [7.068, 9.426, 5.884], [8.041, 10.284, 8.484], [0.317, 2.795, 8.383], [6.019, 8.07, 9.579], [2.394, 1.654, 11.975], [9.375, 7.399, 7.435], [2.1, 6.208, 6.984], [9.219, 7.242, 5.817], [4.06, 9.236, 6.144], [2.875, 1.327, 7.189], [0.746, 9.742, 14.825], [3.12, 4.274, 8.409], [8.546, 5.795, 5.492], [9.017, 2.407, 10.651], [5.182, 10.59, 14.819], [1.636, 7.568, 6.211], [7.771, 7.753, 11.474], [5.764, 4.244, 8.384], [7.792, 2.989, 9.839], [4.687, 3.434, 11.866], [8.265, 1.59, 6.32], [4.48, 8.156, 9.107], [0.581, 6.853, 10.614], [4.524, 3.0, 10.292], [7.707, 10.045, 10.025], [0.289, 7.352, 5.284], [3.415, 0.221, 6.145], [9.757, 5.98, 11.058], [3.702, 8.92, 10.316], [9.588, 9.929, 8.148], [9.458, 3.003, 11.982], [4.639, 5.035, 12.048], [-0.14, 1.785, 14.939], [7.849, 1.303, 7.898], [10.303, 8.498, 8.198], [2.657, 5.803, 8.458], [1.478, 5.971, 9.56], [7.112, 9.356, 7.516], [8.732, 4.411, 6.311], [4.313, 8.902, 7.695], [8.168, 8.371, 5.283], [0.89, 1.639, 9.35], [3.579, 0.594, 11.709], [-0.01, 8.105, 9.732], [4.19, 2.051, 7.834], [7.878, 3.098, 5.818], [3.438, 0.46, 16.556], [0.433, 0.722, 19.994], [-0.056, 8.909, 19.053], [9.242, 10.189, 17.042], [0.355, 4.592, 23.599], [5.145, 10.167, 17.821], [3.857, 4.592, 23.599], [0.356, 9.841, 23.599], [9.108, 2.182, 21.59], [4.133, 0.456, 19.978], [0.207, 6.249, 19.975], [7.357, 9.84, 23.598], [5.32, 9.103, 19.591], [2.805, 4.433, 14.303], [5.588, 5.483, 19.172], [3.858, 9.84, 23.599], [2.07, 6.711, 19.452], [5.607, 10.158, 21.779], [5.605, 2.184, 21.59], [9.108, 10.157, 21.778], [4.628, 5.22, 17.381], [0.384, 7.289, 15.432], [3.343, 3.586, 17.822], [2.106, 8.69, 23.17], [3.853, 7.4, 23.537], [3.862, 5.927, 20.0], [9.108, 3.441, 23.172], [9.468, 7.061, 17.505], [3.857, 6.025, 22.069], [7.359, 4.591, 23.6], [7.359, 7.399, 23.54], [3.858, 2.15, 23.546], [8.975, 7.373, 19.397], [2.106, 4.909, 21.781], [1.857, 9.935, 17.446], [3.278, 8.59, 19.47], [9.108, 4.905, 21.777], [5.607, 3.44, 23.173], [9.108, 8.689, 23.17], [5.492, 7.45, 18.386], [0.357, 7.399, 23.543], [3.858, 0.778, 22.074], [2.101, 7.436, 21.586], [5.139, 3.44, 19.052], [0.358, 2.15, 23.545], [2.655, 1.642, 18.227], [8.963, 2.1, 16.434], [0.222, 8.729, 16.88], [2.109, 2.188, 21.591], [2.355, 4.051, 16.137], [9.124, 0.168, 19.085], [2.107, 3.442, 23.174], [1.924, 7.201, 17.523], [0.901, 4.886, 14.077], [2.189, 10.453, 19.376], [5.608, 4.908, 21.781], [5.608, 7.433, 21.587], [5.814, 1.595, 18.555], [7.038, 1.713, 17.021], [7.901, 2.668, 14.698], [1.873, 4.74, 18.594], [7.358, 0.775, 22.072], [0.356, 6.027, 22.07], [7.632, 8.9, 19.264], [7.203, 0.831, 19.801], [7.357, 2.149, 23.541], [0.358, 0.778, 22.073], [7.818, 5.537, 12.872], [7.359, 6.024, 22.07], [9.11, 7.433, 21.588], [5.607, 8.69, 23.169], [2.108, 10.161, 21.782], [0.274, 3.178, 19.768], [1.731, 7.842, 13.923], [5.648, 7.877, 14.922], [4.885, 4.184, 14.671], [5.781, 2.572, 12.592], [7.439, 5.986, 19.85], [9.362, 4.019, 13.925], [4.006, 7.183, 16.745], [7.138, 9.054, 16.826], [5.649, 5.87, 13.73], [0.533, 5.449, 16.641], [4.537, 2.158, 16.72], [3.89, 8.852, 13.061], [5.877, 2.229, 14.824], [3.378, 8.993, 15.532], [3.348, 6.35, 14.532], [9.481, 4.038, 16.234], [9.418, 2.005, 18.358]]}, "notes_on_the_results": {"known_limit": "Where our DFT code holds a lanthanide's 4f shell in the core, it uses pslibrary's PAW files with an added f projector. That projector was set by agreement with VASP, so a repeat in VASP isn't wholly independent. "}, "run_times": ["melt and quench of 2 cells with the learned potential PET-MAD, 64 runs (162 atoms): 2,286 to 7,151 s each on 4 vCPUs (AMD EPYC, Intel Xeon).", "r²SCAN relaxation in our DFT code, 127 runs (162 atoms): 120 to 1,140 s each on 16 vCPUs (AMD EPYC, Intel Xeon).", "HSE06 single point in our DFT code, 4 runs (162 atoms): 818 to 1,476 s each on 16 vCPUs (Intel Xeon)."]}